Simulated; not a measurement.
{"title": "SiH₂* → SiH* + H*, bridging the two atoms of one dimer (Si and Si) on Si(001)-2×1", "sort": "decomposition of an adsorbed fragment", "process": "epitaxy on Si from the vapour, or its doping, pretreatment or contamination", "equation": "SiH₂* → SiH* + H*", "surface": "Si(001)-2×1: rows of dimers, eight to a cell. It is clean but for the reacting site. The site is the two atoms of one dimer (Si and Si), which the group bridges. In the equation, * marks a group on the surface.", "series": [{"series": "decomposition of an adsorbed fragment, as the reaction changes (crystal: Si; face: (001)-2×1; cover of the other sites: none; bridging the two atoms of one dimer (Si and Si))", "what_changes": "the reaction", "here": "SiH₂* → SiH* + H*"}, {"series": "decomposition of an adsorbed fragment, as the crystal changes (reaction: SiH₂* → SiH* + H*; face: (001)-2×1; cover of the other sites: none; site: the two atoms of one dimer, bridged)", "what_changes": "the crystal", "here": "Si, bridging the two atoms of one dimer (Si and Si)"}, {"series": "decomposition of an adsorbed fragment, as the crystal changes (reaction: SiH₂* → SiH* + H*; face: (001)-2×1; cover of the other sites: none; strain: that of growth on Si; bridging the two atoms of one dimer (Si and Si))", "what_changes": "the crystal", "here": "Si"}, {"series": "decomposition of an adsorbed fragment, as the site changes (reaction: SiH₂* → SiH* + H*; crystal: Si; face: (001)-2×1; cover of the other sites: none)", "what_changes": "the site", "here": "bridging the two atoms of one dimer (Si and Si)"}, {"series": "decomposition of an adsorbed fragment, as the site's atoms change (reaction: SiH₂* → SiH* + H*; crystal: Si; face: (001)-2×1; cover of the other sites: none; site: the two atoms of one dimer, bridged)", "what_changes": "the site's atoms", "here": "bridging the two atoms of one dimer (Si and Si)"}, {"series": "decomposition of an adsorbed fragment, as the strain changes (reaction: SiH₂* → SiH* + H*; crystal: Si; face: (001)-2×1; cover of the other sites: none; bridging the two atoms of one dimer (Si and Si))", "what_changes": "the strain", "here": "none"}, {"series": "decomposition of an adsorbed fragment, as the top layers change (reaction: SiH₂* → SiH* + H*; crystal: Si; face: (001)-2×1; cover of the other sites: none; site: the two atoms of one dimer, bridged)", "what_changes": "the top layers", "here": "the crystal's own, bridging the two atoms of one dimer (Si and Si)"}, {"series": "decomposition of an adsorbed fragment, as a guest atom changes (reaction: SiH₂* → SiH* + H*; crystal: Si; face: (001)-2×1; cover of the other sites: none; bridging the two atoms of one dimer (Si and Si))", "what_changes": "a guest atom", "here": "none"}], "method": {"slab": "The slab has 7 atomic layers, and was built at the bulk's r²SCAN+rVV10 lattice constants. Its lowest two layers are held, as is the underside's ending of H. The top's reconstruction and cover were chosen, and weren't tested against others. For this record DFT relaxed all but the 64 held atoms of the slab's 147 (Si₁₁₃H₃₄), in a periodic cell of 15.37 by 15.37 Å at 90° (2.36 nm²) that is 25 Å high.", "dft": "Plane-wave PAW DFT in our DFT code, with a cutoff of 510 eV (around which the plane waves fade out), the single k-point (0.25, 0.25), Gaussian smearing of 0.02 eV and a dipole correction. Structures were converged on r²SCAN+rVV10's own forces, to 0.03 eV/Å unless a doubt says otherwise, by our optimiser, in which a learned potential only chooses the next point. Each energy is then a single point with a search for lower electronic states, magnetic ones included. The values in HSE06-D3(BJ), rev-vdW-DF2 and RPBE are such single points on r²SCAN+rVV10's structures, and not those methods' own minima or saddles. RPBE has no dispersion term, so can put a state that dispersion binds, as it does a large adsorbed molecule, far too high.", "search": "Paths were searched with the potential PET-MAD (PET-MAD-S 1.6, learned from r²SCAN without spin), with D3(BJ) added. From 4 choices of reacting atoms it relaxed 105 poses with the bonds half made, tried to climb from 11 of them to saddles, and drove the bonds from 10 other starts, and found 21 paths, repeats included. 2 of the lowest paths were then tried in DFT. The record gives one that runs downhill from the gas if there is one, and otherwise the lowest, preferring those without side reactions. Each saddle has a negative curvature in DFT, and was followed down on both sides. A lower path, or another reaction altogether, may exist.", "zero_point_terms": "They are harmonic, from the vibrations of 9 atoms at and around the reacting bonds, with all the others held. Each is for r²SCAN+rVV10's own states, and needn't suit a method whose value is between others.", "warnings": "The optimiser's points go through the program's interface for dynamics, which can warn of a trajectory's energy whenever the search jumps to an unrelated structure. A real change of electronic state at a given structure shows against its single point, and is then listed as a doubt."}, "known_errors": ["This sort of step missed our check against measurements. Against a barrier that we estimated from the measured lifetime of SiH₃ on Si(001) and an assumed prefactor, with zero-point terms added and the lowest of our mechanisms, r²SCAN+rVV10 was 0.34 eV too low (36% of its size). On the same structures the error was 0.34 eV (37%) in HSE06-D3(BJ), 0.53 eV (56%) in rev-vdW-DF2, 0.40 eV (43%) in RPBE.", "In 94 random steps of this kind, a second search with two to four times the tries found a path more than 0.1 eV lower, or one with no barrier, in 6, where barriers averaged 1.0 eV. Six slower ones hadn't ended, and neither search can find a mechanism that wasn't among its routes.", "On our structures, mostly of non-metals, VASP's single points repeated 133 of r²SCAN+rVV10's barriers to 0.008 eV on average (1% of their mean size), and 159 reaction energies to 0.012 eV (1%). A finer k-mesh moved such values by under 0.01 eV on average (under 1%), and by 0.17 eV at most.", "Energies are electronic ones, extrapolated to no smearing, with no zero-point, thermal or entropy terms and no spin–orbit coupling. They hold for this slab and coverage, and the slab's size wasn't varied for this case."], "doubts": ["Some of these results are doubtful; see the notes after them."], "reacting_bonds": {"site_and_mechanism": "the group's H moves to a surface Si atom that is two bonds from its site", "bonds_to_form": ["H147–Si8"], "bonds_to_break": ["Si145–H147"]}, "outcome": "One saddle was found on the path.", "values": [{"quantity": "barrier", "definition": "The energy of the saddle less that of the surface before the step.", "eV": {"r²SCAN+rVV10": 1.1, "HSE06-D3(BJ)": 1.21, "rev-vdW-DF2": 1.02, "RPBE": 1.05}, "agreement": "The slab's 3 methods with dispersion span 0.19 eV, or 17% of r²SCAN+rVV10's value.", "zero_point_term_to_add_eV": {"r²SCAN+rVV10": -0.1}}, {"quantity": "reverse barrier", "definition": "The energy of the saddle less that of the path's end.", "eV": {"r²SCAN+rVV10": 1.03, "HSE06-D3(BJ)": 1.07, "rev-vdW-DF2": 0.85, "RPBE": 0.85}, "agreement": "The slab's 3 methods with dispersion span 0.22 eV, or 21% of r²SCAN+rVV10's value.", "zero_point_term_to_add_eV": {"r²SCAN+rVV10": -0.08}}, {"quantity": "reaction energy", "definition": "The energy of the path's end less that of the surface before the step. It's negative where the step releases energy. The product is the minimum in which this path ends, and may not be the lowest.", "eV": {"r²SCAN+rVV10": 0.07, "HSE06-D3(BJ)": 0.14, "rev-vdW-DF2": 0.17, "RPBE": 0.2}, "agreement": "The slab's 3 methods with dispersion agree on the sign, and span 0.10 eV. RPBE, without dispersion, has the same sign as r²SCAN+rVV10.", "zero_point_term_to_add_eV": {"r²SCAN+rVV10": -0.02}}], "rate_constants": {"about": "log₁₀ of rates in s⁻¹ over one saddle at one site, by harmonic transition-state theory. Each takes its method's energies, and r²SCAN+rVV10's quantum vibrations of the atoms that the zero-point terms cover, with those under 50 cm⁻¹ raised to that. The spread is that of the methods with dispersion. It isn't the whole error, since tunnelling, other paths, anharmonic motion and the other atoms' entropy are left out. None is given where a barrier is too low for the theory, or from a molecule that the method binds by under 3kT. They haven't been checked against measurements, and aren't rates of growth or etching.", "tables": [{"of": "From the surface before the step over the saddle.", "rates": [{"celsius": 400, "log10_per_second": {"r²SCAN+rVV10": 5.3, "HSE06-D3(BJ)": 4.4, "rev-vdW-DF2": 5.9, "RPBE": 5.6}, "spread_in_decades": 1.5}, {"celsius": 600, "log10_per_second": {"r²SCAN+rVV10": 7.0, "HSE06-D3(BJ)": 6.4, "rev-vdW-DF2": 7.5, "RPBE": 7.3}, "spread_in_decades": 1.1}, {"celsius": 800, "log10_per_second": {"r²SCAN+rVV10": 8.2, "HSE06-D3(BJ)": 7.7, "rev-vdW-DF2": 8.6, "RPBE": 8.4}, "spread_in_decades": 0.9}, {"celsius": 1000, "log10_per_second": {"r²SCAN+rVV10": 8.9, "HSE06-D3(BJ)": 8.5, "rev-vdW-DF2": 9.3, "RPBE": 9.1}, "spread_in_decades": 0.8}]}, {"of": "Backwards from the path's end over the saddle.", "rates": [{"celsius": 400, "log10_per_second": {"r²SCAN+rVV10": 5.7, "HSE06-D3(BJ)": 5.4, "rev-vdW-DF2": 7.1, "RPBE": 7.1}, "spread_in_decades": 1.7}, {"celsius": 600, "log10_per_second": {"r²SCAN+rVV10": 7.4, "HSE06-D3(BJ)": 7.2, "rev-vdW-DF2": 8.4, "RPBE": 8.5}, "spread_in_decades": 1.2}, {"celsius": 800, "log10_per_second": {"r²SCAN+rVV10": 8.4, "HSE06-D3(BJ)": 8.3, "rev-vdW-DF2": 9.3, "RPBE": 9.3}, "spread_in_decades": 1.0}, {"celsius": 1000, "log10_per_second": {"r²SCAN+rVV10": 9.2, "HSE06-D3(BJ)": 9.0, "rev-vdW-DF2": 9.9, "RPBE": 9.9}, "spread_in_decades": 0.9}]}]}, "notes": ["A separate search over sites and conformers found no product of this equation alone that lies more than 0.05 eV below this path's.", "HSE06-D3(BJ)'s values are less sure, since the program warned of the surface before the step, the saddle and the path's end (dispersion reference change)."], "states": {"about": "All of these are r²SCAN+rVV10's, unless a key names another method. An atom's number is its place in the cell, and a bonded neighbour is any atom within about 1.3 times the sum of the covalent radii, which at a saddle can be a mere contact. Energies count from the surface before the step, with any arriving gas far away. An imaginary wavenumber is from DFT's curvature along a direction that the optimiser's model gave, so its size is a lower limit. Stiff vibrations are the harmonic ones above 1300 cm⁻¹, of the atoms around the reacting bonds alone. Bader's charges are left out where their basins were doubtful, and on a slab with covalent bonds between like atoms, where their signs can mislead. Löwdin's are on another scale, and are too positive by the electrons that their orbitals miss, as their mean shows. Atoms' moments are Hirshfeld's. A slab's gap and edges are those of the whole thin slab at its k-points, surface states and underside included, so they aren't the material's own. Those points omit Γ, so they can overstate even the slab's gap, and serve only to compare states. The dipole is the whole cell's, and is positive where its positive end is on top.", "in_order": [{"state": "the surface before the step", "is": "a minimum", "energy_eV": 0.0, "lengths_Å": {"H147–Si8": 3.8, "Si145–H147": 1.48}, "stiff_vibrations_per_cm": [2199, 2227], "bonded_neighbours_Å": {"Si8": "Si7 2.32, Si20 2.38, Si24 2.38", "Si145": "H147 1.48, H146 1.48, Si11 2.32, Si12 2.32", "H147": "Si145 1.48"}, "loewdin_charges_e": {"Si8": -0.14, "Si145": 0.35, "H147": -0.04, "mean of all atoms": 0.04}, "gap_eV": {"r²SCAN+rVV10": 0.62, "HSE06-D3(BJ)": 1.0}, "band_edges_from_the_vacuum_eV": {"r²SCAN+rVV10": {"highest_filled": -5.23, "lowest_empty": -4.61}, "HSE06-D3(BJ)": {"highest_filled": -5.4, "lowest_empty": -4.4}}, "dipole_e_Å": -0.16}, {"state": "the path's start", "is": "a minimum", "energy_eV": 0.0, "lengths_Å": {"H147–Si8": 3.8, "Si145–H147": 1.48}}, {"state": "the saddle", "is": "a saddle", "energy_eV": 1.1, "lengths_Å": {"H147–Si8": 1.66, "Si145–H147": 2.05}, "angles_deg": {"Si145–H147–Si8": 134}, "imaginary_wavenumber_per_cm": 832, "stiff_vibrations_per_cm": [2117], "bonded_neighbours_Å": {"Si8": "H147 1.66, Si24 2.37, Si7 2.37, Si20 2.41", "Si145": "H146 1.50, Si12 2.30, Si11 2.34", "H147": "Si8 1.66"}, "loewdin_charges_e": {"Si8": 0.02, "Si145": 0.13, "H147": -0.01, "mean of all atoms": 0.04}, "gap_eV": {"r²SCAN+rVV10": 0.3, "HSE06-D3(BJ)": 0.61}, "dipole_e_Å": -0.23}, {"state": "the path's end", "is": "a minimum", "energy_eV": 0.07, "lengths_Å": {"H147–Si8": 1.49, "Si145–H147": 4.24}, "stiff_vibrations_per_cm": [2035, 2173], "bonded_neighbours_Å": {"Si8": "H147 1.49, Si24 2.36, Si20 2.36, Si7 2.39", "Si145": "H146 1.52, Si11 2.32, Si12 2.33", "H147": "Si8 1.49"}, "loewdin_charges_e": {"Si8": 0.18, "Si145": 0.05, "H147": -0.04, "mean of all atoms": 0.04}, "moments_muB": {"cell": 0.0, "Si7": -0.57, "Si145": 0.31, "Si12": 0.17, "Si11": 0.16}, "gap_eV": {"r²SCAN+rVV10": 0.52, "HSE06-D3(BJ)": 0.88}, "dipole_e_Å": -0.29}]}, "structures": {"about": "Positions in Å of the reacting groups and the atoms that hold them, with the vacuum along +z. The slab is periodic in its plane, so two bonded atoms may be printed a cell apart. The minima and saddles are r²SCAN+rVV10's.", "the path's start": "Si7 8.74 3.79 14.55; Si8 10.95 3.84 15.26; Si11 8.46 7.69 14.92; Si12 10.89 7.69 14.89; Si20 11.43 2.02 13.80; Si24 11.41 5.67 13.80; Si145 9.70 7.69 16.88; H146 9.66 8.92 17.70; H147 9.67 6.45 17.70", "the saddle": "Si7 8.54 3.80 14.52; Si8 10.82 3.98 15.14; Si11 8.47 7.56 15.04; Si12 10.91 7.68 14.93; Si20 11.50 2.03 13.88; Si24 11.42 5.76 13.69; Si145 9.85 6.82 16.78; H146 9.87 7.62 18.05; H147 10.57 4.92 16.49", "the path's end": "Si7 8.40 3.83 14.94; Si8 10.79 3.85 15.01; Si11 8.35 7.67 14.96; Si12 10.90 7.70 14.95; Si20 11.43 1.96 13.76; Si24 11.43 5.75 13.77; Si145 9.63 7.67 16.90; H146 9.63 9.18 17.07; H147 11.34 3.82 16.39"}, "notes_on_the_results": {"doubts": ["A lower electronic state turned up at the path's end, and was relaxed there. The path itself was followed in a higher one."]}, "run_times": ["relaxations with the learned potential PET-MAD and D3(BJ) (147 atoms): 35 s on 8 vCPUs (AMD EPYC).", "r²SCAN+rVV10 relaxation in our DFT code, with the learned potential PET-MAD choosing the steps, 12 runs (147 atoms): 50 to 798 s each on 16 vCPUs (AMD EPYC, Intel Xeon).", "r²SCAN+rVV10 single point in our DFT code, with a search for lower electronic states, 15 runs (147 atoms): 117 to 598 s each on 16 vCPUs (AMD EPYC, AMD EPYC 9755, Intel Xeon).", "search for the step's paths with the learned potential PET-MAD and D3(BJ) (147 atoms): 658 s on 16 vCPUs (AMD EPYC).", "r²SCAN+rVV10 search for saddles and their ends in our DFT code, with the learned potential PET-MAD choosing the steps (147 atoms): 589 s on 16 vCPUs (AMD EPYC).", "rev-vdW-DF2 single point in our DFT code, with a search for lower electronic states (147 atoms): 74 s on 16 vCPUs (AMD EPYC).", "RPBE single point in our DFT code, with a search for lower electronic states (147 atoms): 41 s on 16 vCPUs (AMD EPYC).", "HSE06-D3(BJ) single point in our DFT code, with a search for lower electronic states (147 atoms): 22 s on one H200.", "rev-vdW-DF2 single points on 2 structures in our DFT code, with a search for lower electronic states (147 atoms): 170 s on 16 vCPUs (AMD EPYC).", "RPBE single points on 2 structures in our DFT code, with a search for lower electronic states (147 atoms): 145 s on 16 vCPUs (AMD EPYC).", "HSE06-D3(BJ) single points on 2 structures in our DFT code, with a search for lower electronic states (147 atoms): 40 s on one H200.", "r²SCAN+rVV10 force constants by finite differences in our DFT code, 3 runs (147 atoms): 438 to 1,940 s each on 16 vCPUs (AMD EPYC).", "search for the lowest product with the learned potential PET-MAD and D3(BJ) (147 atoms): 420 s on 16 vCPUs (Intel Xeon)."]}